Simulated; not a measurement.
{"material": "amorphous Ni₅₀Y₅₀", "nominal_atomic_percent": {"Ni": 50.0, "Y": 50.0}, "how_its_cells_were_made": "The learned potential PET-MAD-S 1.6 cooled 6 melts of about 100 atoms (starting temperature 1600 to 1900 K) at 13 to 15 K/ps, with its pressure corrected to DFT's, to 45% of their starting temperature, and then to 300 K in a few ps. VASP, in r²SCAN at one k-point, without spin, then relaxed each glass's atoms and volume at 0 K. So fast a quench leaves more disorder than a real glass has, and the composition may really crystallise or unmix.", "cell": "Number 1 of 6. One cell's values scatter about the glass's.", "atoms_in_the_cell": {"Ni": 50, "Y": 50}, "structure": {"method": "A learned potential's quench, relaxed in r²SCAN by VASP.", "cubic_cell_side_angstrom": 12.69, "positions_angstrom": {"Ni": [[10.52, 11.13, 10.94], [4.27, 6.65, 5.06], [10.75, 1.11, 8.14], [2.27, 1.06, 0.82], [10.61, 6.53, 3.77], [10.97, 6.42, 1.29], [5.23, 0.31, 3.86], [2.34, 3.17, 1.84], [4.69, 4.37, 1.12], [0.27, 4.17, 6.15], [9.29, 0.01, 3.29], [7.86, 7.53, 7.45], [11.01, 2.61, 0.35], [7.01, 9.32, 3.45], [7.74, 3.36, 5.93], [1.31, 3.03, 4.12], [7.96, 3.37, 10.66], [2.6, 3.01, 6.01], [4.86, 5.48, 9.09], [4.49, 10.7, 10.15], [1.14, 6.63, 9.85], [9.21, 10.26, 3.08], [6.07, 4.03, 7.44], [4.53, 1.9, 1.83], [2.92, 7.99, 0.91], [2.41, 2.0, 10.55], [9.64, 11.97, 6.96], [11.4, 9.49, 7.04], [7.02, 0.89, 10.52], [4.11, 12.26, 1.65], [8.96, 12.22, 9.25], [4.08, 4.81, 6.64], [0.34, 5.82, 7.74], [5.7, 6.5, 7.18], [1.23, 10.41, 3.81], [4.65, 11.71, 6.0], [2.58, 5.62, 1.3], [11.69, 3.26, 4.42], [3.64, 2.88, 12.38], [7.19, 8.23, 12.21], [2.04, 5.49, 5.41], [0.4, 1.49, 9.29], [3.99, 10.19, 7.9], [11.91, 9.29, 10.09], [9.19, 1.53, 1.54], [7.8, 9.74, 1.2], [0.52, 8.42, 8.19], [6.79, 4.85, 2.14], [8.38, 7.43, 10.33], [12.29, 10.14, 12.27]], "Y": [[5.04, 1.88, 6.29], [8.16, 1.95, 8.17], [2.07, 9.43, 10.28], [5.82, 8.21, 9.51], [4.31, 0.23, 11.75], [4.36, 10.41, 3.48], [3.34, 5.87, 11.42], [11.39, 11.27, 4.82], [6.98, 5.68, 4.95], [5.71, 8.86, 5.99], [9.12, 9.66, 8.58], [5.24, 2.96, 9.92], [0.32, 1.54, 6.49], [0.45, 7.28, 12.45], [7.92, 5.31, 8.79], [2.26, 7.77, 3.53], [2.6, 0.64, 3.87], [8.5, 7.24, 2.11], [6.97, 2.39, 3.47], [6.19, 11.81, 8.41], [11.97, 11.54, 8.56], [3.88, 4.22, 3.74], [0.46, 0.21, 11.61], [10.18, 4.91, 5.99], [4.85, 9.66, 0.05], [9.91, 4.93, 11.93], [9.99, 8.58, 12.08], [6.87, 2.49, 0.22], [1.88, 10.28, 6.31], [5.18, 7.09, 2.25], [9.83, 1.62, 5.29], [0.31, 5.1, 2.8], [11.67, 8.85, 2.47], [10.33, 11.66, 0.97], [1.73, 10.77, 1.25], [11.5, 3.6, 8.92], [12.39, 1.53, 2.34], [9.84, 1.28, 11.08], [2.82, 0.18, 8.54], [6.55, 5.66, 11.99], [11.02, 7.0, 9.0], [2.21, 3.94, 8.56], [9.71, 4.03, 2.56], [7.61, 11.04, 11.37], [0.82, 3.59, 12.2], [7.52, 11.71, 5.19], [2.95, 7.18, 7.62], [9.22, 8.56, 5.32], [6.91, 12.13, 1.86], [12.51, 7.36, 5.7]]}}, "density": {"method": "The volume that VASP's r²SCAN gave after the learned potential's quench.", "known_error": "Against 31 measured amorphous metals it was 3% high on average, and its root-mean-square error in a change was 9%.", "g_per_cm3": 6.0}, "resistivity": {"method": "Calculated by the Kubo–Greenwood formula, in r²SCAN without spin, by our plane-wave PAW DFT code, at 500 eV on a shifted 3×3×3 mesh. The formula's delta function is broadened to a half-width of 0.1 eV at 1/e of its height. The conductivity is averaged over the axes. The structure is VASP's relaxed one, with no thermal motion, so the temperature enters only by the Fermi function. Spin–orbit coupling, localisation beyond the cell, and a real sample's impurities, voids and surfaces are left out.", "known_error": "It narrowly missed our bar on 93 measured amorphous metals with under 40% of Mn, Fe and Co. It was about 10% low on average, and the root-mean-square error of the logarithm was 26% (32% among films), against 53% for one constant. By a split made afterwards, the 71 that are based on transition metals give 21% against 28%, with 83% of clearly different pairs in the right order, where our bar is 85%. All ten that measure over 300 µΩ cm came out at 0.4 to 0.7 of that. Only one of the 93 held nitrogen, and none was a boride or phosphide of an early transition metal.", "at_300_k_microohm_cm": 197.0, "at_other_broadenings_microohm_cm": {"0.05 eV": 199.0, "0.2 eV": 189.0, "0.4 eV": 189.0}, "notes_on_the_results": {"cautions": ["Among the checked alloys that were calculated at 100 to 200 µΩ cm, one constant did as well as this method (22%), so a small difference from another such alloy may not be real."]}}, "density_of_states": {"method": "Our sums over the same levels, in r²SCAN without spin, by our plane-wave PAW DFT code, each broadened by exp(−x²/s²) with s = 0.15 eV, and counting both spins.", "known_error": "It wasn't checked against measurements. A measured Sommerfeld coefficient is larger than the bare one, by the electrons' coupling to vibrations and spins.", "at_the_fermi_level_per_ev_and_atom": 0.75}, "run_times": ["r²SCAN ground state and Kubo–Greenwood sums in our DFT code (100 atoms): 416 s on 16 vCPUs (AMD EPYC)."]}